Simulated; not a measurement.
{"formula": "NbSb2", "space_group": "C2/m", "property": "electric field gradients and quadrupole couplings", "method": {"name": "r²SCAN", "program": "dft", "known_error": "In our tests on 74 crystals, 83 quadrupole couplings of various elements lay typically 10% from the measured ones, and within 25% four times in five, though small ones can be far off."}, "notes": ["The gradients are for atoms at rest. Vzz is the tensor's principal value of largest size. A coupling is the size of eQVzz/h, for the isotope's tabulated quadrupole moment Q (Stone, IAEA, INDC(NDS)-0833, 2021). A site's number counts its element's sites in the structure's order.", "Spin–orbit coupling is left out, which can move the gradients at and beside Sb. In our tests it moved some heavy elements' by next to nothing, and Bi's in Bi₂Se₃ by over half."], "caution": "Some of these results are doubtful; see the notes after them.", "values": {"sites": {"Nb": {"Vzz_1e21_V_per_m2": -6.46, "asymmetry": 0.27, "isotope": "93Nb", "quadrupole_coupling_size_MHz": 50.0, "highest_NQR_line_MHz": 8.29}, "Sb1": {"Vzz_1e21_V_per_m2": -22.2, "asymmetry": 0.7, "Vzz_axis": "at 77° to its shortest bond (to Sb)", "isotope": "121Sb", "quadrupole_coupling_size_MHz": 292, "highest_NQR_line_MHz": 81.1}, "Sb2": {"Vzz_1e21_V_per_m2": -8.38, "asymmetry": 0.49, "Vzz_axis": "at 66° to its shortest bond (to Nb)", "isotope": "121Sb", "quadrupole_coupling_size_MHz": 110, "highest_NQR_line_MHz": 31.7}}}, "structure": {"cell": {"a": 10.283, "b": 3.678, "c": 8.402, "beta": 120.08}, "sites": [["Nb", "4i", 0.1519, 0, 0.1907], ["Sb", "4i", 0.1489, 0, 0.5354], ["Sb", "4i", 0.4047, 0, 0.1093]], "relaxed_in": "r²SCAN", "starting_structure": "a measured one from the Crystallography Open Database"}, "ground_state": {"method": "r²SCAN", "program": "dft", "energy_above_hull_meV_per_atom": 0, "magnetic_order": "none"}, "notes_on_the_results": {"notes": ["By Löwdin's projections, Sb1's p orbital along the axis of Vzz holds 1.25 electrons, and the two across it 1.03 each on average; Sb2's p orbital along the axis of Vzz holds 1.19 electrons, and the two across it 1.11 each on average. These counts move charge from anions to cations, so they compare only between sites with like neighbours, and to about 0.03 electron. They can explain a change of tens of percent in a gradient, but no smaller one.", "At Nb, a coarser mesh of k-points may change the gradient by up to a quarter, or by 0.04 × 10²¹ V/m² where it is small.", "The remaining notes are on the crystal's structure and ground state.", "Learned potentials relaxed some other structures of this formula and put them higher, and DFT didn't calculate them, so one may still be lower."]}, "run_times": {"this_property": ["r²SCAN single point with electric field gradients, 2 runs (6 atoms): 7 s (1,470 k-points) and 14 s (2,916 k-points) on 16 vCPUs (AMD EPYC).", "r²SCAN single point (6 atoms, 756 k-points): 23 s on 4 vCPUs (AMD EPYC).", "Together these used 7.1 vCPU-minutes."]}}